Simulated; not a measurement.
{"formula": "MgFe2Br8", "space_group": "C2/m", "property": "magnetic ordering temperature, exchange couplings and magnons", "method": {"name": "r²SCAN+U+rVV10 (U = 2.5 eV on Fe) fit to collinear orders' energies, with a classical Monte Carlo", "program": "The DFT code and UppASD 6.0.2", "known_error": "On oxides and fluorides with a U it was mostly too low, and came within a quarter of the measured ordering temperature for 7 of 9 in our first test but only 1 of 11 in a second, where it gave 0.1 to 2 times the measured one, and it was far too high for a ferromagnetic iodide."}, "notes": ["These values belong to the calculated collinear order, which may well not be the real one, and another order would have others.", "The couplings are from the energies of collinear orders, with the relaxed crystal held. 16 runs were made, in cells of up to 22 atoms. The k-meshes have 18 to 30 points.", "The Curie–Weiss temperature is much rougher than an ordering temperature, and can have the wrong sign where couplings compete.", "A coupling's neighbours are the number of such pairs that an atom of its first site has, on average.", "With the same couplings, quantum spins S would have mean-field and Curie–Weiss temperatures (S + 1)/S times as large as these classical ones.", "With a U the couplings and magnons may still be too strong. Classical spins order too low, which can hide that in the temperature.", "The remaining notes are on the crystal's structure and ground state.", "In our tests on five chlorides and bromides, the gap in r²SCAN with a U was up to 1.5 eV too narrow.", "r²SCAN+U+rVV10 can choose the wrong magnetic order, or give one to a crystal that really has none."], "caution": "Some of these results are doubtful; see the notes after them.", "structure": {"cell": {"a": 13.39, "b": 7.876, "c": 6.335, "beta": 92.93}, "sites": [["Mg", "2a", 0, 0, 0], ["Fe", "4i", 0.1747, 0, 0.6222], ["Br", "4i", 0.1715, 0, 0.2479], ["Br", "4i", 0.3396, 0, 0.7394], ["Br", "8j", 0.0838, 0.2327, 0.7606]], "relaxed_in": "r²SCAN+U+rVV10 (U = 2.5 eV on Fe)", "starting_structure": "a calculated one from the Open Quantum Materials Database"}, "values": {"neel_temperature_K": 27, "mean_field_temperature_K": 47, "curie_weiss_temperature_K": -73, "model_keeps_the_order": null, "magnon_bandwidth_meV": null, "mean_spins_with_what_they_induce_μB": {"Fe": 5.0}, "chief_couplings": [{"pair": "Fe–Fe", "distance_Å": 4.72, "neighbours": 2, "spins": "opposed", "J_meV": -0.85}, {"pair": "Fe–Fe", "distance_Å": 4.85, "neighbours": 1, "spins": "parallel", "J_meV": -1.25}, {"pair": "Fe–Fe", "distance_Å": 6.33, "neighbours": 2, "spins": "parallel", "J_meV": 0.72}, {"pair": "Fe–Fe", "distance_Å": 6.44, "neighbours": 2, "spins": "opposed", "J_meV": -3.78}, {"pair": "Fe–Fe", "distance_Å": 6.86, "neighbours": 1, "spins": "parallel", "J_meV": -2.91}, {"pair": "Fe–Fe", "distance_Å": 7.77, "neighbours": 4, "spins": "opposed", "J_meV": -1.58}, {"pair": "Fe–Fe", "distance_Å": 7.88, "neighbours": 2, "spins": "parallel", "J_meV": -0.35}]}, "ground_state": {"method": "r²SCAN+U+rVV10", "program": "dft", "energy_above_hull_meV_per_atom": 52, "magnetic_order": "antiferromagnetic"}, "notes_on_the_results": {"notes": ["Some of its fitted couplings may be false, so none of these values can be relied on.", "They are fitted to E = −Σ J e·e over pairs of unit vectors, so a positive J favours parallel spins. There are 7 couplings, out to 7.9 Å, which take in those of longer bonds. The fit misses the energies by 0.05 meV per spin, where those energies span 16 meV per spin.", "All of one atom's couplings add up to: Fe +12.2 meV. In such a sum each counts as positive where it favours this order. In the model, parallel spins lie 16 meV per spin above this order, with the structure held.", "Cooled in UppASD, the model ends in a spiral or canted state, 0.06 meV per spin below this order. That gain is 0.9% of the cooled state's energy. In that state the Fe–Fe pairs at 6.86 Å that are parallel in this order have a mean cosine of +0.54, and the Fe–Fe pairs at 7.77 Å that are opposed in this order have a mean cosine of −0.81. The gain is under twice what the fit misses its own energies by, so it doesn't show which state is really lower.", "In a classical Monte Carlo (UppASD) the cooled state orders at 27 K, against 47 K in mean field. That state isn't the collinear order that was calculated, but is nearly level with it and has no net moment either, so its temperatures are taken for the crystal's.", "The fit has strong couplings of opposite signs at about 6.3 Å. They may stand in for a longer bond that it lacks, in which case its ordering temperature and magnons may be far off.", "The remaining notes are on the crystal's structure and ground state.", "The crystal's relaxation moved far from the starting structure."]}, "run_times": {"this_property": ["r²SCAN+U+rVV10 single point, 14 runs (22 atoms, 18 k-points, spin-polarised): 5 to 14 s each on 16 vCPUs, summing to 2.2 min.", "r²SCAN+U+rVV10 single point, 2 runs (11 atoms, 30 k-points, spin-polarised): 16 to 31 s each on 4 vCPUs (Intel Xeon).", "UppASD, classical Heisenberg Monte Carlo temperature scan with the model's ground state (4 spins and 28 couplings per cell, supercells of some thousands of spins): 48 s on 16 vCPUs (Intel Xeon).", "Together these used 51 vCPU-minutes."]}}